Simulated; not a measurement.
{"material": "amorphous SiO₂/largely crystalline HfO₂ with an oxide layer of 75% V and 25% W", "family": "dipole layers between amorphous silica and largely crystalline hafnia", "design": {"dopant": "W", "codopant": "V", "share": 75}, "added_cations_1e14_per_cm2": {"V": 5.44, "W": 1.81}, "method": "Learned potentials made this structure. NEP89 quenched the two films, and PET-MAD relaxed them, and then, with every mass set to 25 u, melted the middle of the stack at 5000 K, held it at 3200 K for 4.5 ps, cooled it to 1400 K in 9 ps and then to 100 K, and relaxed it. r²SCAN at 500 eV (PAW, Γ point, dipole correction) then relaxed it for up to 12 steps, towards 0.12 eV/Å. Atoms tagged 0 stayed where the potentials put them, and those tagged 2 moved as one body. The undoped stacks' and crystalline oxides' values were calculated beforehand in the DFT code, with the same PAW files. A threshold shift is the vacuum step of a blank, which is the same stack with a layer of HfO₂, less this stack's.", "check_against_measurements": "This method missed its check: for six elements, differences between mean shifts were 0.32 V off, where 0.25 was allowed and predicting no change gives 0.44. That supports a large change's direction, and not its size. The other quantities are unchecked. No measured shift was compared for V. No measured shift was compared for W.", "limits": "There is no silicon channel, gate metal or fixed charge, and the layer was put at the interface by hand. The potentials have no explicit long-range electrostatics. PET-MAD's energies favour large dipoles more than r²SCAN's do, so it probably exaggerates differences between layers. The slab's free faces can set its gap. The melt's height is fixed by an assumed volume for each oxide, which the added thickness mostly repeats.", "note": "This is one small glass. Its step scatters from glass to glass by 0.6 to 1.2 V, depending on the layer, so only the mean of many is a prediction. A state's shares are as the DFT code divides it among the atoms, and another division would give other shares.", "zero_of_the_shifts": "The blank only adds HfO₂ to HfO₂, which should shift nothing, yet its vacuum step lies 0.26 ± 0.05 V from that of the stack with no layer, for an unknown cause. So the zero of these shifts is unsure by about that much, and those from the blank were mostly more negative than the measured ones. This layer's mean shift is negative from the blank and positive from the stack with no layer, so the calculation doesn't show which way it moves a threshold.", "threshold_shift_of_all_cells_V": {"mean": -0.19, "standard_error": 0.072, "cells": 119, "mean_from_the_stack_with_no_layer": 0.081}, "r2SCAN": {"vacuum_step_hafnia_less_silica_eV": -0.845, "slab_gap_eV": 1.751, "highest_filled_state_shares": {"O": 0.95, "Si": 0.0, "Hf": 0.04, "W": 0.0, "V": 0.01}, "lowest_empty_state_shares": {"O": 0.29, "Si": 0.02, "Hf": 0.0, "W": 0.0, "V": 0.69}, "threshold_shift_V": -0.977, "largest_force_left_eV_per_angstrom": 0.072, "dopants": {"V": {"effective_coordination_number": 3.89, "oxygen_bond_angstrom": 1.729, "share_of_its_oxygens_on_Si": 0.28, "share_of_its_oxygens_on_Hf": 0.52}, "W": {"effective_coordination_number": 4.4, "oxygen_bond_angstrom": 1.834, "share_of_its_oxygens_on_Si": 0.0, "share_of_its_oxygens_on_Hf": 0.7}}, "Si_O_Si_bridges": 44, "oxygens_on_one_Si": 9, "O_O_bonds": 0}, "structure_from_the_learned_potentials": {"cell_angstrom": [10.5, 10.5, 30.0], "elements": "O O Si O O O O O O Si Si Si Si O O Si O Si O O O Si Si O O Si O O Si O O O O Si O Si Si O O Si O O O O O O O O Si O O O Si O O O O Si Si Si Si O Si Si O O O O O Si O O Hf O O Hf O Hf Hf O O O Hf Hf O O Hf O Hf O Hf O O O Hf O Hf O O O O O Hf O O O O O O O O O O O O O O O O Hf O O Hf Hf O O O Hf O O Hf Hf O O O Hf O O Hf Hf O Hf Hf Hf W O V O O O V O O O V O W O O O O V V O O O O O O O O O V", "tags": "11001001010010001110111011101010100111100110100101100101011000010011101021212121212121112222221211111221222211121111211111121122221122221221212211111111111111111111111111111", "positions_angstrom": [[0.192, 2.587, 12.914], [4.503, 8.378, 9.867], [0.344, 5.976, 6.158], [9.718, 9.804, 5.346], [4.788, 2.784, 10.476], [4.152, 6.838, 7.845], [7.251, 0.693, 5.231], [9.174, 4.473, 11.579], [0.529, 8.757, 7.465], [7.162, 10.37, 11.368], [0.458, 9.596, 8.837], [3.5, 6.407, 6.418], [4.351, 6.226, 11.409], [6.832, 5.11, 6.708], [0.654, 3.058, 7.889], [5.507, 4.121, 6.576], [7.023, 10.437, 9.732], [9.427, 8.454, 11.118], [8.077, 5.395, 9.18], [6.113, 8.684, 7.85], [2.777, 1.797, 9.156], [4.533, 4.047, 9.511], [9.113, 5.593, 10.406], [4.323, 5.068, 5.961], [0.369, 8.25, 11.861], [1.551, 9.316, 11.485], [2.848, 4.334, 9.564], [5.189, 3.599, 8.084], [1.195, 2.016, 8.966], [5.562, 2.706, 5.704], [4.285, 5.308, 12.735], [8.28, 10.356, 7.434], [7.485, 1.264, 12.191], [6.818, 10.139, 8.117], [4.544, 0.043, 5.314], [1.075, 1.801, 11.825], [3.641, 1.636, 10.557], [4.17, 0.171, 10.615], [9.649, 9.066, 9.624], [5.759, 1.071, 5.868], [3.595, 9.379, 7.465], [0.192, 5.671, 9.785], [5.078, 5.427, 10.181], [9.48, 6.137, 7.087], [2.675, 2.045, 11.82], [8.721, 3.647, 7.438], [3.735, 7.748, 5.456], [1.686, 9.28, 9.856], [0.486, 8.895, 5.831], [0.55, 2.428, 10.398], [8.745, 6.999, 11.058], [1.92, 6.02, 6.635], [4.563, 8.34, 8.269], [8.358, 2.615, 14.422], [1.916, 9.595, 5.386], [5.856, 9.738, 12.04], [0.292, 7.362, 5.261], [4.48, 9.159, 11.351], [7.485, 1.418, 13.805], [8.717, 0.44, 5.962], [3.476, 9.358, 5.836], [0.119, 4.393, 5.679], [10.071, 3.192, 6.673], [10.26, 4.155, 12.772], [9.642, 1.796, 5.961], [0.574, 0.648, 8.461], [2.991, 9.086, 12.132], [0.835, 0.22, 11.924], [4.974, 0.783, 19.092], [8.234, 5.179, 7.575], [8.416, 9.45, 11.826], [5.866, 0.78, 7.464], [6.57, 5.925, 23.243], [6.565, 0.51, 21.098], [4.821, 7.038, 22.952], [8.314, 4.348, 20.606], [6.569, 4.552, 24.715], [4.823, 4.354, 20.629], [1.323, 3.261, 24.343], [6.47, 8.495, 20.864], [3.072, 4.552, 24.714], [5.945, 1.545, 14.341], [8.322, 8.511, 24.339], [9.913, 1.696, 19.215], [1.324, 9.766, 22.756], [3.042, 7.232, 18.094], [9.308, 3.665, 15.813], [10.25, 5.105, 17.29], [3.07, 5.925, 23.24], [3.071, 9.802, 24.715], [10.071, 0.678, 23.239], [10.071, 4.554, 24.716], [3.071, 2.111, 24.769], [6.571, 7.361, 24.768], [1.455, 9.68, 20.642], [1.323, 4.516, 22.759], [10.05, 6.618, 19.047], [10.021, 5.611, 20.973], [4.731, 2.695, 16.485], [1.203, 2.867, 18.708], [0.9, 3.284, 15.974], [8.319, 4.516, 22.76], [8.322, 3.261, 24.342], [10.131, 0.183, 21.024], [10.071, 2.113, 24.767], [3.07, 7.361, 24.765], [4.821, 1.79, 22.952], [10.071, 7.364, 24.767], [2.44, 9.265, 16.743], [8.681, 8.071, 19.606], [6.508, 3.162, 20.858], [8.32, 9.766, 22.755], [6.685, 5.709, 21.096], [3.088, 4.645, 17.159], [0.167, 7.907, 17.501], [8.242, 0.52, 19.253], [8.321, 7.04, 22.951], [8.38, 3.026, 19.056], [10.171, 2.986, 20.794], [6.61, 1.839, 19.294], [3.041, 0.316, 21.09], [9.463, 1.807, 17.038], [6.583, 7.035, 19.45], [6.571, 0.675, 23.242], [3.187, 3.257, 20.618], [4.645, 6.214, 19.75], [10.07, 9.804, 24.708], [1.322, 8.511, 24.339], [4.821, 9.763, 22.758], [1.323, 1.793, 22.952], [8.183, 9.644, 20.692], [1.414, 4.105, 20.704], [4.822, 4.514, 22.757], [6.572, 2.111, 24.768], [6.572, 9.802, 24.714], [4.822, 8.509, 24.341], [1.416, 5.436, 19.107], [8.321, 1.792, 22.951], [3.071, 0.675, 23.243], [4.328, 8.424, 16.906], [1.321, 7.041, 22.95], [4.885, 9.861, 20.437], [10.07, 5.926, 23.243], [4.822, 3.26, 24.341], [1.433, 4.169, 17.436], [5.407, 8.626, 18.608], [8.745, 0.272, 16.249], [4.922, 7.558, 12.076], [1.188, 4.756, 12.079], [4.605, 7.56, 15.143], [5.154, 6.298, 14.033], [5.759, 6.248, 17.448], [2.757, 6.528, 10.88], [6.716, 6.367, 13.849], [5.534, 1.287, 16.033], [0.8, 10.422, 18.736], [5.652, 4.53, 16.893], [2.812, 5.72, 21.173], [4.997, 4.935, 15.239], [3.32, 8.432, 20.49], [7.356, 4.208, 16.508], [1.706, 5.254, 10.527], [2.878, 6.929, 19.731], [10.489, 10.189, 15.958], [1.046, 7.784, 20.053], [9.897, 4.739, 14.205], [8.272, 9.525, 17.093], [4.776, 10.275, 16.227], [8.181, 5.703, 19.041], [5.53, 3.767, 18.643], [8.049, 0.095, 14.639], [6.931, 1.324, 16.998], [0.846, 9.418, 17.221]]}, "structure_after_r2SCAN": {"cell_angstrom": [10.5, 10.5, 30.0], "elements": "O O Si O O O O O O Si Si Si Si O O Si O Si O O O Si Si O O Si O O Si O O O O Si O Si Si O O Si O O O O O O O O Si O O O Si O O O O Si Si Si Si O Si Si O O O O O Si O O Hf O O Hf O Hf Hf O O O Hf Hf O O Hf O Hf O Hf O O O Hf O Hf O O O O O Hf O O O O O O O O O O O O O O O O Hf O O Hf Hf O O O Hf O O Hf Hf O O O Hf O O Hf Hf O Hf Hf Hf W O V O O O V O O O V O W O O O O V V O O O O O O O O O V", "tags": "11001001010010001110111011101010100111100110100101100101011000010011101021212121212121112222221211111221222211121111211111121122221122221221212211111111111111111111111111111", "positions_angstrom": [[0.196, 2.651, 12.902], [4.482, 8.403, 9.865], [0.344, 5.976, 6.158], [9.718, 9.804, 5.346], [4.784, 2.825, 10.481], [4.152, 6.838, 7.845], [7.251, 0.693, 5.231], [9.149, 4.46, 11.513], [0.529, 8.757, 7.465], [7.155, 10.371, 11.333], [0.458, 9.596, 8.837], [3.5, 6.407, 6.418], [4.309, 6.265, 11.284], [6.832, 5.11, 6.708], [0.654, 3.058, 7.889], [5.507, 4.121, 6.576], [7.011, 10.413, 9.711], [9.427, 8.471, 11.123], [8.049, 5.417, 9.168], [6.113, 8.684, 7.85], [2.771, 1.813, 9.171], [4.531, 4.066, 9.494], [9.097, 5.613, 10.381], [4.323, 5.068, 5.961], [0.366, 8.284, 11.87], [1.546, 9.35, 11.495], [2.841, 4.352, 9.544], [5.189, 3.599, 8.084], [1.189, 2.018, 8.97], [5.562, 2.706, 5.704], [4.21, 5.293, 12.559], [8.28, 10.356, 7.434], [7.437, 1.333, 12.016], [6.818, 10.139, 8.117], [4.544, 0.043, 5.314], [1.077, 1.84, 11.83], [3.642, 1.674, 10.571], [4.181, 0.211, 10.633], [9.651, 9.064, 9.621], [5.759, 1.071, 5.868], [3.595, 9.379, 7.465], [0.167, 5.69, 9.735], [5.08, 5.478, 10.081], [9.48, 6.137, 7.087], [2.675, 2.088, 11.827], [8.721, 3.647, 7.438], [3.735, 7.748, 5.456], [1.684, 9.301, 9.865], [0.486, 8.895, 5.831], [0.546, 2.44, 10.396], [8.753, 7.013, 11.057], [1.92, 6.02, 6.635], [4.563, 8.34, 8.269], [8.26, 2.737, 14.218], [1.916, 9.595, 5.386], [5.867, 9.724, 12.028], [0.292, 7.362, 5.261], [4.47, 9.193, 11.348], [7.381, 1.545, 13.619], [8.717, 0.44, 5.962], [3.476, 9.358, 5.836], [0.119, 4.393, 5.679], [10.071, 3.192, 6.673], [10.225, 4.201, 12.724], [9.642, 1.796, 5.961], [0.574, 0.648, 8.461], [2.99, 9.118, 12.137], [0.844, 0.258, 11.936], [4.796, 0.847, 18.825], [8.234, 5.179, 7.575], [8.421, 9.484, 11.816], [5.866, 0.78, 7.464], [6.379, 5.977, 22.987], [6.381, 0.573, 20.838], [4.63, 7.09, 22.696], [8.122, 4.409, 20.352], [6.377, 4.604, 24.459], [4.623, 4.415, 20.384], [1.131, 3.313, 24.087], [6.28, 8.56, 20.612], [2.88, 4.604, 24.458], [5.832, 1.687, 14.111], [8.13, 8.563, 24.083], [9.735, 1.757, 18.995], [1.132, 9.818, 22.5], [2.888, 7.281, 17.81], [9.134, 3.768, 15.679], [10.09, 5.176, 17.096], [2.878, 5.977, 22.984], [2.879, 9.854, 24.459], [9.88, 0.73, 22.983], [9.88, 4.606, 24.46], [2.88, 2.163, 24.514], [6.38, 7.413, 24.512], [1.28, 9.734, 20.39], [1.131, 4.568, 22.503], [9.862, 6.703, 18.796], [9.844, 5.676, 20.708], [4.547, 2.719, 16.264], [1.023, 2.958, 18.497], [0.76, 3.368, 15.78], [8.128, 4.568, 22.504], [8.13, 3.313, 24.087], [9.943, 0.246, 20.767], [9.88, 2.165, 24.511], [2.879, 7.413, 24.51], [4.63, 1.842, 22.696], [9.88, 7.416, 24.511], [2.31, 9.32, 16.486], [8.495, 8.141, 19.351], [6.32, 3.227, 20.619], [8.128, 9.818, 22.499], [6.49, 5.769, 20.845], [2.985, 4.662, 17.003], [0.012, 8.004, 17.262], [8.064, 0.587, 18.998], [8.129, 7.092, 22.695], [8.197, 3.091, 18.806], [9.976, 3.053, 20.561], [6.428, 1.901, 19.057], [2.859, 0.373, 20.841], [9.324, 1.895, 16.823], [6.401, 7.097, 19.212], [6.379, 0.727, 22.986], [2.987, 3.323, 20.395], [4.45, 6.274, 19.499], [9.879, 9.856, 24.453], [1.131, 8.563, 24.083], [4.629, 9.815, 22.502], [1.131, 1.845, 22.696], [7.995, 9.709, 20.435], [1.222, 4.181, 20.465], [4.631, 4.566, 22.501], [6.38, 2.163, 24.512], [6.38, 9.854, 24.458], [4.63, 8.561, 24.085], [1.276, 5.539, 18.858], [8.129, 1.844, 22.695], [2.879, 0.727, 22.987], [4.204, 8.495, 16.651], [1.129, 7.093, 22.694], [4.693, 9.93, 20.174], [9.879, 5.978, 22.987], [4.631, 3.312, 24.085], [1.302, 4.246, 17.228], [5.244, 8.699, 18.352], [8.624, 0.361, 16.023], [4.885, 7.552, 12.044], [1.153, 4.829, 12.029], [4.577, 7.61, 14.921], [5.098, 6.334, 13.837], [5.568, 6.308, 17.215], [2.722, 6.594, 10.763], [6.67, 6.292, 13.731], [5.39, 1.356, 15.789], [0.641, 10.489, 18.48], [5.435, 4.59, 16.674], [2.634, 5.787, 20.92], [4.755, 4.988, 15.037], [3.116, 8.517, 20.165], [7.144, 4.281, 16.272], [1.684, 5.288, 10.474], [2.685, 6.98, 19.438], [10.377, 10.314, 15.711], [0.862, 7.841, 19.815], [9.821, 4.852, 14.111], [8.173, 9.592, 16.843], [4.66, 10.325, 15.943], [7.994, 5.767, 18.789], [5.33, 3.817, 18.415], [7.914, 0.2, 14.426], [6.79, 1.399, 16.754], [0.716, 9.502, 16.965]]}, "run_times": ["melt and quench of 2 cells with the learned potential PET-MAD, 64 runs (173 atoms): 3,516 to 6,441 s each on 4 vCPUs (AMD EPYC).", "r²SCAN relaxation, 128 runs (173 atoms): 107 to 1,546 s each on 16 vCPUs (AMD EPYC, Intel Xeon).", "HSE06 single point, 4 runs (173 atoms): 647 to 3,188 s each on 16 vCPUs (AMD EPYC, Intel Xeon)."]}